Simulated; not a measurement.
{"formula": "CaCo2GeC", "space_group": "Cmcm", "property": "relaxed structure and formation energy", "method": {"name": "r²SCAN", "program": "dft", "known_error": "On alloys and other crystals with few anions or none in our tests, it missed measured formation enthalpies by 0.05 eV per atom and volumes by 1.5% on average. Its competing phases and elements may have used any of our builds. Put on one zero, their energies agreed within 0.13 meV per atom in nine of ten, but about one magnetic run in fifty ended in another state."}, "notes": ["A learned potential took the relaxation's first steps, and DFT finished it. No distortion of lower symmetry was looked for, except any that an order of spins or orbitals brings, so the crystal may be unstable against one.", "The hull is built from a list of measured and predicted phases of these elements, in the same method. Most of those were relaxed by a learned potential and then loosely by DFT, which in a few left the potential's cell as it was.", "In our tests the cohesive energies of 22 transition metals missed by 0.4 eV per atom on average, and a compound carries its elements' errors in proportion.", "The states at the Fermi level are averaged over about 0.1 eV.", "Our list of phases has no other structure of this formula, so none was compared.", "r²SCAN puts the magnetic metals Cr, Fe and Co too low in energy beside many of their compounds, so one that has been made can seem unstable, most of all where that element is among its competing phases. In our tests, the formation energies of CoSb, Co₂P, Zr₂Co, HfCo₂, FeGe, FeSi and Cr₃Si lay about 0.1 to 0.2 eV per atom above measured ones, but those of Pt's alloys with Cr or Fe (CrPt₃, FePt, FePt₃ and Fe₃Pt) lay about as far below."], "structure": {"cell": {"a": 3.847, "b": 10.383, "c": 6.782}, "sites": [["Ca", "4c", 0, 0.4495, 0.25], ["Co", "8f", 0, 0.1604, 0.0589], ["Ge", "4c", 0, 0.7294, 0.25], ["C", "4a", 0, 0, 0]], "relaxed_in": "r²SCAN", "before_relaxation": {"source": "a calculated one from the Alexandria database", "space_group": "Cmcm", "cell": {"a": 3.868, "b": 10.506, "c": 6.855}, "sites": [["Ca", "4c", 0, 0.45, 0.25], ["Co", "8f", 0, 0.1605, 0.0593], ["Ge", "4c", 0, 0.7299, 0.25], ["C", "4a", 0, 0, 0]]}}, "values": {"formation_energy_eV_per_atom": -0.206, "energy_above_hull_meV_per_atom": 96, "cohesive_energy_eV_per_atom": 4.81, "band_gap_eV": 0.0, "states_at_fermi_level_per_eV_per_atom": 0.45, "unenhanced_sommerfeld_coefficient_mJ_per_K2_per_mol_of_atoms": 1.06, "density_g_per_cm3": 5.95, "volume_Å3_per_atom": 13.55, "magnetic_order": "none", "dimensions_of_bonding": 3, "is_polar": false, "nearest_neighbours_Å": {"Co–C": 1.71, "Co–Ge": 2.39, "Ca–C": 2.62}, "neighbours": {"Ca": "4 C at 2.62 Å, 3 Ge (1 at 2.91 and 2 at 2.99 Å) and 10 Co (4 at 3.06, 4 at 3.19 and 2 at 3.27 Å)", "Co": "1 C at 1.71 Å, 3 Ge (1 at 2.39 and 2 at 2.43 Å), 3 Co (1 at 2.59 and 2 at 2.79 Å) and 5 Ca (2 at 3.06, 2 at 3.19 and 1 at 3.27 Å)", "Ge": "6 Co (2 at 2.39 and 4 at 2.43 Å) and 3 Ca (1 at 2.91 and 2 at 2.99 Å)", "C": "2 Co at 1.71 Å (180° apart) and 4 Ca at 2.62 Å [CCo₂Ca₄ octahedron, uneven bonds, angles 85 to 95°]"}, "shortest_distances_of_other_pairs_Å": {"Ca–Ca": 3.55, "Ge–Ge": 3.85}, "lowest_mixture_of_other_formulas": [{"formula": "CaGe", "space_group": "Cmcm", "share_of_atoms": 0.4, "formation_energy_eV_per_atom": -0.757, "structure_is_from": "the Materials Project"}, {"formula": "Co", "share_of_atoms": 0.4}, {"formula": "C", "share_of_atoms": 0.2}], "energy_above_that_mixture_meV_per_atom": 96}, "notes_on_the_results": {"notes": ["Through its 4 C, Ca shares edges with 4 Ca, and corners with 4 Ca (Ca–C–Ca 180°). That count leaves out Co and Ge.", "The formation energy is relative to fcc Ca, ferromagnetic fcc Co (lower in r²SCAN than its usual form), diamond Ge and graphite.", "No lower state came from starting with parallel or opposed spins."]}, "run_times": {"relaxation_and_ground_state": ["The learned potential PET-OMat, first guess at the structure, which DFT may not use (10 atoms): 8 s on 4 vCPUs (AMD EPYC).", "r²SCAN single point, 8 runs (10 atoms): from 10 s (240 k-points, light settings) to 40 s (240 k-points, spin-polarised, light settings) on 4 vCPUs (AMD EPYC), summing to 2.7 min.", "r²SCAN single point, 3 runs (spin-polarised, light settings): from 10 s (10 atoms, 240 k-points) to 17 s (20 atoms, 120 k-points) on 16 vCPUs (AMD EPYC), summing to 41 s.", "r²SCAN relaxation (10 atoms, 300 k-points, 6 steps): 10 s on 16 vCPUs (AMD EPYC).", "r²SCAN single point with band energies (10 atoms, 320 k-points, bands at 286 k-points): 17 s on 16 vCPUs (AMD EPYC).", "Together these used 30 vCPU-minutes."]}}